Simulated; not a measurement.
{"formula": "Ra2PbSe3", "space_group": "Immm", "property": "relaxed structure and formation energy", "method": {"name": "r²SCAN+rVV10", "program": "dft", "known_error": "On compounds with a large volume per atom in our tests, it missed measured formation enthalpies by 0.06 eV per atom and volumes by 1.7% on average."}, "notes": ["A learned potential took the relaxation's first steps, and DFT finished it. No distortion of lower symmetry was looked for, except any that an order of spins or orbitals brings, so the crystal may be unstable against one.", "The values with spin–orbit coupling rest on a further run, with no atom moved. All the others leave it out. In our tests on four compounds of Pb, formation energies lay 0.12 eV per atom below measured enthalpies on average without the coupling, and 0.03 below with it.", "The hull is built from a list of measured and predicted phases of these elements, in the same method. Most of those were relaxed by a learned potential and then loosely by DFT, which in a few left the potential's cell as it was.", "Without spin–orbit coupling, which lowers free atoms of Tl, Pb, Bi and Po, the cohesive energy is too high.", "A label such as Se1 counts that element's sites, in the structure's order.", "The formation energy is relative to bcc Ra, fcc Pb and trigonal Se.", "Our list of phases has no other structure of this formula, so none was compared.", "Nearly all the compounds of Ra from which the hull is built are copies of like elements' compounds, so a missing competing phase is likelier than usual.", "Radium has no stable isotope, so this crystal is radioactive.", "The gap in r²SCAN+rVV10 is typically 20 to 30% too narrow, by our tests.", "With spin–orbit coupling a gap in r²SCAN+rVV10 is usually too narrow, so it needn't be nearer the real one than the gap without."], "values": {"formation_energy_eV_per_atom": -1.689, "energy_above_hull_meV_per_atom": 35, "cohesive_energy_eV_per_atom": 4.11, "band_gap_eV": 2.19, "gap_is_direct": true, "least_direct_gap_eV": 2.19, "density_g_per_cm3": 6.92, "volume_Å3_per_atom": 35.82, "magnetic_order": "none", "formation_energy_with_spin_orbit_eV_per_atom": -1.651, "band_gap_with_spin_orbit_eV": 1.8, "least_direct_gap_with_spin_orbit_eV": 1.87, "dimensions_of_bonding": 3, "is_polar": false, "nearest_neighbours_Å": {"Pb–Se": 3.17, "Ra–Se": 3.3}, "neighbours": {"Ra": "6 Se (2 at 3.30, 2 at 3.31 and 2 at 3.41 Å) [RaSe₆ octahedron, angles 86 to 92°]", "Pb": "6 Se (4 at 3.17 and 2 at 3.31 Å) [PbSe₆ octahedron, angles 86 to 94°]", "Se1": "4 Ra at 3.30 Å and 2 Pb at 3.31 Å", "Se2": "2 Pb at 3.17 Å and 4 Ra (2 at 3.31 and 2 at 3.41 Å)"}, "lowest_mixture_of_other_formulas": [{"formula": "RaSe", "space_group": "Fm-3m", "share_of_atoms": 0.667, "formation_energy_eV_per_atom": -2.251, "structure_is_by_analogy": true}, {"formula": "PbSe", "space_group": "Fm-3m", "share_of_atoms": 0.333, "formation_energy_eV_per_atom": -0.669, "structure_is_from": "the Materials Project"}], "energy_above_that_mixture_meV_per_atom": 35}, "structure": {"cell": {"a": 4.65, "b": 6.613, "c": 13.978}, "sites": [["Ra", "4i", 0, 0, 0.3328], ["Pb", "2a", 0, 0, 0], ["Se", "2d", 0.5, 0, 0.5], ["Se", "4j", 0.5, 0, 0.154]], "relaxed_in": "r²SCAN+rVV10", "before_relaxation": {"source": "a guess, made by putting other elements into another crystal's structure, with its cell estimated from like compounds, by learned potentials and a fit to DFT's volumes", "space_group": "Immm", "cell": {"a": 4.697, "b": 6.657, "c": 14.091}, "sites": [["Ra", "4i", 0, 0, 0.3323], ["Pb", "2a", 0, 0, 0], ["Se", "2d", 0.5, 0, 0.5], ["Se", "4j", 0.5, 0, 0.149]]}}, "notes_on_the_results": {"notes": ["Through its 6 Se, Ra shares edges with 7 Ra and 5 Pb, and corners with 4 Ra (Ra–Se–Ra 174 to 180°) and 2 Pb. Through its 6 Se, Pb shares edges with 10 Ra and 2 Pb, and corners with 4 Ra and 2 Pb (Pb–Se–Pb 180°).", "The relaxed crystal is itself among the listed phases, one built by analogy with a form of Ba₂PbSe₃.", "No moments survive from a start with parallel spins.", "The band gap is direct, at the zone-boundary point k = (0.5, 0.5, 0). Here k is in the reciprocal axes of the conventional cell."]}, "run_times": {"relaxation_and_ground_state": ["The learned potential PET-MAD, first guess at the structure, which DFT may not use (6 atoms): 9 s on 4 vCPUs (AMD EPYC).", "r²SCAN+rVV10 single point, 2 runs (6 atoms): 22 s (24 k-points) and 65 s (48 k-points, spin-polarised) on 4 vCPUs (Intel Xeon).", "r²SCAN+rVV10 relaxation (6 atoms, 48 k-points, 9 steps): 3.2 min on 4 vCPUs (Intel Xeon).", "r²SCAN+rVV10 relaxation (6 atoms, 200 k-points, 4 steps): 53 s on 16 vCPUs (Intel Xeon).", "r²SCAN+rVV10 single point with band energies, 3 runs (6 atoms, 48 k-points): from 26 s (bands at 10 k-points) to 41 s (bands at 80 k-points) on 4 vCPUs (Intel Xeon), summing to 96 s.", "r²SCAN+rVV10+SOC single point with band energies (6 atoms, 24 k-points, bands at 8 k-points): 87 s on 4 vCPUs (Intel Xeon).", "r²SCAN+rVV10+SOC single point with band energies (6 atoms, 24 k-points, with a search for the band edges over many further k-points): 4.9 min on 16 vCPUs (Intel Xeon).", "Together these used 2.1 vCPU-hours."]}}